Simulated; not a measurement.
{"film": "amorphous InGaZnO₄ (cooled at 270 K/ps)", "defect": "an oxygen vacancy", "method": "Plane-wave PAW DFT in VASP 6.6.1, with the potentials In_d, Ga_d_GW, Zn, O and H, at 450 eV, in a periodic amorphous cell of about 72 metal atoms, made self-consistent at the one k-point (¼, ¼, ¼). Each run begins with a rough one in PBEsol, which in a charged cell gives a BRMIX warning, as it starts from neutral atoms. Every run is a single point at a structure that r²SCAN relaxed in our DFT code, in a cell that a learned potential had quenched. A defect's structure is a minimum from a search about one site. It needn't be the lowest there, nor its charge the stable one. The cell has one defect for about 100 O, and a uniform background cancels any charge. Its O are matched to the perfect film's by the least movement, which also names any vacant site, and a distance from the defect is from the nearest of that site and its H. r²SCAN and LAK are meta-GGAs, and HSE06 is a screened hybrid. A hyperfine coupling, as ESR or ENDOR sees it, is between the cell's one unpaired electron and a nucleus, with the atoms at rest, scalar relativity and no spin–orbit coupling. It has an isotropic (Fermi contact) part and a dipolar one, and its principal values include both. The core's polarisation is included for O, and left out for the metals. The nuclear g-factors are 5.586 for ¹H, −0.758 for ¹⁷O, 1.231 for ¹¹⁵In, 1.344 for ⁶⁹Ga and 0.350 for ⁶⁷Zn, from PySCF's table. An atom's spin is that within its own sphere, so the atoms' spins add up to less than one, and H's small sphere holds only about 37% of a neutral H atom's. The spread is the share of the atoms over which the spin lies, by the participation ratio of their spins' sizes. The pattern's standard deviation is that in field of all the ESR lines together, resolved splittings included, from the couplings of all the cell's In, Ga and H, taken as those isotopes, over all directions, at a g of 2 and in a much greater field. It isn't one line's width, and where one nucleus gives most of it, ESR may see separate lines. In, Ga and Zn count as bonded to O within 2.65, 2.35 and 2.5 Å, and to H within 2.45, 2.2 and 2.25, and H to O within 1.3.", "film's_making": "The film is modelled by 8 cubic, periodic and stoichiometric cells of 168 atoms, with no surface and no hydrogen of their own. A learned potential cooled each from a melt, at 270 K/ps from 1,900 to 700 K, at no pressure. r²SCAN relaxed the cells to zero pressure, though a cube keeps a shear stress of about 1 GPa, and aged them: it put a vacancy (neutral, and +2) or a proton at each O, or a hydride beside each metal atom, relaxed, undid that and relaxed again, and kept any form that was over 0.04 eV lower with no O–O or metal–metal bond. A wider search can still find lower ones. A sputtered or ALD film isn't made so, and its structure may differ.", "known_errors": "Such a form is almost never the stable one, and many sites have none. Of about 2,100, 99% lay over the mean of the two neighbouring charges in HSE06, and a neutral H atom by 1.7 to 3.2 eV. In eight small radicals in r²SCAN, each element's largest principal values were on average within 3% of those of PySCF with all electrons. In another, whose spin lies in a p orbital of O, r²SCAN's isotropic part there was 50% too large, and HSE06's 4%. At a Zn with spin in its d shell, the core's term that is left out can exceed the isotropic coupling. In six defects' cells in r²SCAN, four k-points moved the largest isotropic coupling by at most 3%, though in three the gap closed, so a larger cell, which wasn't tried, might not hold the electron so. LAK's and HSE06's values are at r²SCAN's structure, and would differ at their own. No second code has repeated a film.", "lab_check": "Against the largest principal values at ten nuclei, of interstitial Zn in ZnSe, H in CaF₂, muonium in MgO and the radicals ZnH, GaO and InO, HSE06's median miss was 5%, with eight within 30%, which passes our bars of 15% and three quarters. r²SCAN's was 5%, and LAK's 6%. But the only Ga and In among them, in GaO and InO, were 46 and 68% too small in HSE06, 30 and 44% in r²SCAN, and 10 and 12% in LAK. We found no measured coupling of a vacancy, or in a film.", "series": "Hyperfine couplings: oxygen vacancies in amorphous InGaZnO₄ (cooled at 270 K/ps)", "cell": {"name": "cell 5, site 112", "atoms_with_no_defect": "In24 Ga24 Zn24 O96", "side_Å": 12.91, "film's_density_g/cm³": 5.75}, "charge": "+1", "metals_about_the_vacant_site_in_the_perfect_film": "In2Ga", "atoms_within_4_Å_of_the_defect_or_described_below,_by_their_numbers_in_this_cell,_xyz_in_Å": "the vacant site: 0.00 0.00 0.00; In 13: 0.28 0.96 1.78; In 4: -1.32 -1.33 -0.94; O 109: -0.44 0.04 -2.23; Ga 39: 0.26 1.68 -1.59; O 78: 0.72 2.53 0.04; O 84: -2.69 0.16 -0.11; O 117: 1.98 -2.23 -0.55; O 156: -1.49 2.35 -1.39; O 163: -0.95 -3.11 0.10; Ga 34: 2.54 -2.05 1.16; O 147: -1.24 2.28 2.30; O 79: 1.77 1.58 -2.58; O 115: 1.07 -0.15 3.34; O 74: 3.41 -0.44 1.26; In 19: -1.42 3.45 0.48; O 97: 1.29 -2.74 2.35; O 81: 2.06 2.26 2.37; O 149: -0.35 -2.84 -2.62; Ga 28: -1.59 0.40 -3.62; Zn 49: 0.74 -3.77 -1.06; Ga 38: 2.41 3.10 0.74; In 3: -4.02 1.60 -0.80; In 6: -1.12 4.03 3.75", "about_this_form": ["The perfect film here is a lower form of the cell, to which the search for this defect led."], "electrons": "one more than O²⁻, OH⁻, H⁻ and H₂ need", "spin's_spread": {"r²SCAN": 0.035, "LAK": 0.034, "HSE06": 0.028}, "atom_with_the_most_spin_in_its_sphere": {"r²SCAN": "In 13", "LAK": "In 13", "HSE06": "In 13"}, "nuclei,_which_are_any_H_and_the_atoms_with_the_most_spin_or_contact_density": [{"nucleus": "¹¹⁵In of atom 13", "neighbours": "O at 2.08, 2.08, 2.29 and 2.38 Å; nearest metal Ga at 3.19 Å", "from_the_defect_Å": 2.04, "in_the_perfect_film": "O at 2.05, 2.06, 2.06, 2.25 and 2.49 Å; nearest metal Ga at 3.15 Å", "moved_from_there_Å": 0.07, "spin_in_s,_p_and_d": {"r²SCAN": "0.138 0.081 0.004", "LAK": "0.148 0.086 0.000", "HSE06": "0.163 0.080 0.006"}, "isotropic_coupling_MHz": {"r²SCAN": 4358, "LAK": 4492, "HSE06": 4660}, "principal_values_MHz": {"r²SCAN": [4273, 4276, 4524], "LAK": [4401, 4405, 4670], "HSE06": [4569, 4573, 4838]}}, {"nucleus": "¹⁷O of atom 115", "neighbours_(and_how_many_O_each_metal_has)": "Ga at 1.96 Å (5 O), In at 2.08 Å (4 O), Zn at 2.24 Å (5 O), In at 2.26 Å (6 O)", "from_the_defect_Å": 3.51, "in_the_perfect_film": "Ga at 1.91 Å (5 O), In at 2.06 Å (5 O), In at 2.20 Å (6 O), Zn at 2.44 Å (5 O)", "moved_from_there_Å": 0.13, "spin_in_s,_p_and_d": {"r²SCAN": "0.006 0.084 0.000", "LAK": "0.006 0.088 0.000", "HSE06": "0.007 0.083 0.000"}, "isotropic_coupling_MHz": {"r²SCAN": -50.8, "LAK": -54.6, "HSE06": -51.9}, "principal_values_MHz": {"r²SCAN": [-34.3, -34.5, -83.4], "LAK": [-38.6, -39.1, -86.2], "HSE06": [-35.2, -35.4, -85.0]}}, {"nucleus": "¹⁷O of atom 78", "neighbours_(and_how_many_O_each_metal_has)": "Ga at 1.89 Å (4 O), Ga at 1.92 Å (4 O), In at 2.37 Å (6 O), In at 2.38 Å (4 O)", "from_the_defect_Å": 2.63, "in_the_perfect_film": "Ga at 1.88 Å (4 O), Ga at 2.04 Å (5 O), In at 2.22 Å (6 O), In at 2.49 Å (5 O)", "moved_from_there_Å": 0.2, "spin_in_s,_p_and_d": {"r²SCAN": "0.007 0.048 0.000", "LAK": "0.007 0.053 0.000", "HSE06": "0.008 0.049 0.000"}, "isotropic_coupling_MHz": {"r²SCAN": -66.8, "LAK": -68.7, "HSE06": -71.0}, "principal_values_MHz": {"r²SCAN": [-57.1, -57.2, -86.2], "LAK": [-58.9, -59.2, -87.9], "HSE06": [-60.6, -60.7, -91.6]}}, {"nucleus": "¹¹⁵In of atom 4", "neighbours": "O at 2.06, 2.07, 2.09, 2.18 and 2.46 Å; nearest metal In at 3.15 Å", "from_the_defect_Å": 2.09, "in_the_perfect_film": "O at 2.08, 2.13, 2.17, 2.18, 2.24 and 2.48 Å; nearest metal Ga at 3.11 Å", "moved_from_there_Å": 0.2, "spin_in_s,_p_and_d": {"r²SCAN": "0.008 0.006 0.003", "LAK": "0.006 0.004 0.004", "HSE06": "0.008 0.006 0.003"}, "isotropic_coupling_MHz": {"r²SCAN": 241, "LAK": 170, "HSE06": 225}, "principal_values_MHz": {"r²SCAN": [231, 232, 260], "LAK": [160, 161, 189], "HSE06": [215, 215, 245]}}, {"nucleus": "¹¹⁵In of atom 3", "neighbours": "O at 2.07, 2.08, 2.15 and 2.17 Å; nearest metal Zn at 2.91 Å", "from_the_defect_Å": 4.4, "in_the_perfect_film": "O at 2.04, 2.09, 2.16, 2.25 and 2.49 Å; nearest metal Zn at 3.04 Å", "moved_from_there_Å": 0.17, "spin_in_s,_p_and_d": {"r²SCAN": "0.006 0.002 0.000", "LAK": "0.006 0.002 0.000", "HSE06": "0.006 0.002 0.000"}, "isotropic_coupling_MHz": {"r²SCAN": 188, "LAK": 161, "HSE06": 163}, "principal_values_MHz": {"r²SCAN": [185, 186, 192], "LAK": [158, 159, 166], "HSE06": [161, 161, 168]}}, {"nucleus": "¹¹⁵In of atom 6", "neighbours": "O at 2.07, 2.09, 2.15, 2.26 and 2.27 Å; nearest metal Zn at 3.09 Å", "from_the_defect_Å": 5.61, "in_the_perfect_film": "O at 2.12, 2.12, 2.20, 2.27, 2.29 and 2.34 Å; nearest metal Ga at 3.04 Å", "moved_from_there_Å": 0.12, "spin_in_s,_p_and_d": {"r²SCAN": "0.002 0.001 0.001", "LAK": "0.002 0.001 0.001", "HSE06": "0.002 0.001 0.001"}, "isotropic_coupling_MHz": {"r²SCAN": 58.5, "LAK": 46.4, "HSE06": 48.3}, "principal_values_MHz": {"r²SCAN": [56.4, 57.0, 61.9], "LAK": [44.2, 44.7, 50.1], "HSE06": [46.2, 46.6, 52.0]}}], "ESR_pattern's_standard_deviation_mT": {"whole": {"r²SCAN": 448.5, "LAK": 461.8, "HSE06": 479.2}, "without_the_nucleus_that_adds_most": {"r²SCAN": 32.9, "LAK": 25.2, "HSE06": 29.6}}, "run_times": ["r²SCAN single point with spin, and hyperfine couplings, in VASP (167 atoms): 2,416 s on 16 vCPUs (AMD EPYC).", "LAK single point with spin, and hyperfine couplings, in VASP (167 atoms): 4,688 s on 16 vCPUs (AMD EPYC).", "HSE06 single point with spin, and hyperfine couplings, in VASP (167 atoms): 3,352 s on 32 vCPUs (AMD EPYC)."]}